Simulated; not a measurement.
{"material": "amorphous Zr₀.₇La₀.₃O₁.₈₅ on In₂AsP", "family": "amorphous insulators on silicon, germanium and other cubic channels", "design": {"channel": "In2AsP", "host": "Zr", "guest": "La", "share": 0.3, "nitrogen": 0}, "what": "one periodic stack of amorphous Zr₀.₇La₀.₃O₁.₈₅ and In₂AsP(001), with two interfaces", "formula": "In48La14Zr33As20O99P20", "method": "A stack is periodic, with two abrupt interfaces on In₂AsP(001), and has no native oxide, interlayer, hydrogen or fixed charge. Both of the channel's faces end in In. The insulator has just enough extra anions to take the electrons of the faces' cut bonds. The channel is an unstrained, ordered cell of eight atoms, and not a random alloy. The insulator was melted and quenched between the faces by the learned potential PET-MAD, with every mass set to 25 u, under restraints that keep the channel whole, its back bonds free of anions, the anions apart and the film unpolarised. Then r²SCAN relaxed it for up to about eight steps at one k-point, with the channel's inner planes held, and lined up the two sides by the potentials at their atoms. The insulator's edges are medians over 6 cells of the glass alone, which PET-MAD quenched and r²SCAN relaxed. They are from PBE0 with 1/ε∞ of exact exchange, in one snapshot of PET-MAD's zero-point and 300 K vibrations. The channel's edges are HSE06's at r²SCAN's lattice, with the valence edge raised as spin–orbit coupling raises r²SCAN's. The code is our DFT code, but for the channel's lattice and spin–orbit shift and the glass's ε∞, which are VASP's.", "check_against_measurements": {"summary": "This method failed its check, against internal photoemission from one group on 12 channels and photoemission from seven groups on silicon. Between channels, a change in the insulator's conduction edge over the channel's valence edge was 0.68 eV off (root mean square), where 0.5 was allowed and predicting no change gives 0.70. A change of insulator was 0.69 eV off for electrons, against 0.64, and 0.87 for holes, against 0.92. Without silica, both were about twice as far off as predicting no change. Against internal photoemission, the conduction edges of insulators other than silica lay 0.5 eV too low on silicon, on average, and 0.5 eV too high on germanium. Barriers for holes were 0.7 eV too high on average, and Al₂O₃'s and HfO₂'s on silicon 0.9 to 2.3 eV too high. Nine of the alloy channels weren't compared, SiGe among them. The channel's gap, which the barrier for electrons subtracts, is unchecked, as are the density, the permittivity and the bonds.", "properties": {}}, "caveats": ["The potential feels no long-range field, and it sets where the ions near the interface end up, and so the interface's dipole. Melting eight pairs again in r²SCAN moved their mean barriers by up to 0.7 eV, and the standard errors leave that out.", "A stack has a gap if r²SCAN gives it over 0.3 eV at its one k-point. The others are averaged in, and the mean is unsound if they are the majority.", "By our own rule, a cell is partly crystallised if its cations' strongest Bragg peak is over half a perfect crystal's. Glassy ones have 0.15 to 0.4 of it, and some lie between.", "The hybrid's gaps of these glasses can miss those of real films by about 2 eV either way. Silica's is 9.9 eV against a measured 8.9 (Afanas'ev and Stesmans, 2000)."], "this_stack": {"electron_barrier_ev": 2.393, "hole_barrier_ev": 2.592, "r2scan_gap_at_one_k_point_ev": 1.405}, "mean_of_all_stacks": {"electron_barrier_ev": 2.724, "hole_barrier_ev": 2.262, "percent_with_a_gap": 100.0}, "partly_crystallised": false, "strongest_bragg_peak_of_the_cations": 0.385, "mean_atom_of_the_channel_faces": {"bonds_to_insulator_anions": 2.625, "bonds_to_insulator_cations": 0.0, "bonds_along_the_face": 0.0, "share_with_under_four_bonds": 0.0}, "largest_force_left_ev_angstrom": 0.1, "quench_ps": 13.8, "structure_from_learned_potential": {"lattice_angstrom": [[12.012, 0.0, 0.0], [0.0, 12.012, 0.0], [0.0, 0.0, 31.974]], "sites_fractional": [["In", 0.9797, 0.9966, 0.4837], ["In", 0.2345, 0.2623, 0.4704], ["In", 0.9985, 0.4853, 0.4714], ["In", 0.2201, 0.7294, 0.4752], ["In", 0.5134, 0.0275, 0.4735], ["In", 0.7492, 0.2623, 0.4619], ["In", 0.5302, 0.5118, 0.473], ["In", 0.7379, 0.7552, 0.4736], ["P", 0.1206, 0.3785, 0.4188], ["As", 0.3692, 0.1304, 0.424], ["P", 0.1173, 0.8771, 0.4302], ["As", 0.3794, 0.6304, 0.4293], ["P", 0.6268, 0.3882, 0.418], ["As", 0.8767, 0.1176, 0.4241], ["P", 0.6172, 0.8811, 0.4262], ["As", 0.8748, 0.6292, 0.4269], ["In", 0.002, 0.2459, 0.3752], ["In", 0.2426, 0.9966, 0.378], ["In", 0.0054, 0.7514, 0.3778], ["In", 0.251, 0.5058, 0.3767], ["In", 0.5035, 0.2512, 0.3758], ["In", 0.7438, 0.9978, 0.3764], ["In", 0.5029, 0.7525, 0.3773], ["In", 0.7539, 0.5098, 0.3745], ["P", 0.125, 0.125, 0.3287], ["As", 0.375, 0.375, 0.3287], ["P", 0.125, 0.625, 0.3287], ["As", 0.375, 0.875, 0.3287], ["P", 0.625, 0.125, 0.3287], ["As", 0.875, 0.375, 0.3287], ["P", 0.625, 0.625, 0.3287], ["As", 0.875, 0.875, 0.3287], ["In", 0.004, 0.0, 0.2818], ["In", 0.246, 0.25, 0.2818], ["In", 0.004, 0.5, 0.2818], ["In", 0.246, 0.75, 0.2818], ["In", 0.504, 0.0, 0.2818], ["In", 0.746, 0.25, 0.2818], ["In", 0.504, 0.5, 0.2818], ["In", 0.746, 0.75, 0.2818], ["P", 0.125, 0.375, 0.2348], ["As", 0.375, 0.125, 0.2348], ["P", 0.125, 0.875, 0.2348], ["As", 0.375, 0.625, 0.2348], ["P", 0.625, 0.375, 0.2348], ["As", 0.875, 0.125, 0.2348], ["P", 0.625, 0.875, 0.2348], ["As", 0.875, 0.625, 0.2348], ["In", 0.004, 0.25, 0.1878], ["In", 0.246, 0.0, 0.1878], ["In", 0.004, 0.75, 0.1878], ["In", 0.246, 0.5, 0.1878], ["In", 0.504, 0.25, 0.1878], ["In", 0.746, 0.0, 0.1878], ["In", 0.504, 0.75, 0.1878], ["In", 0.746, 0.5, 0.1878], ["P", 0.125, 0.125, 0.1409], ["As", 0.375, 0.375, 0.1409], ["P", 0.125, 0.625, 0.1409], ["As", 0.375, 0.875, 0.1409], ["P", 0.625, 0.125, 0.1409], ["As", 0.875, 0.375, 0.1409], ["P", 0.625, 0.625, 0.1409], ["As", 0.875, 0.875, 0.1409], ["In", 0.008, 0.9978, 0.0929], ["In", 0.2604, 0.2349, 0.0938], ["In", 0.0065, 0.5012, 0.0923], ["In", 0.2489, 0.7422, 0.0939], ["In", 0.5164, 0.9933, 0.0928], ["In", 0.7421, 0.2539, 0.0932], ["In", 0.5154, 0.492, 0.0927], ["In", 0.7504, 0.7473, 0.0924], ["P", 0.1318, 0.361, 0.0505], ["As", 0.4084, 0.1287, 0.0443], ["P", 0.1296, 0.8682, 0.0463], ["As", 0.3833, 0.6147, 0.0476], ["P", 0.6422, 0.3801, 0.0371], ["As", 0.8817, 0.1381, 0.0489], ["P", 0.6489, 0.8822, 0.0416], ["As", 0.8862, 0.6373, 0.0422], ["In", 0.9989, 0.269, 0.9979], ["In", 0.2829, 0.9785, 0.0097], ["In", 0.9956, 0.7815, 0.9894], ["In", 0.2811, 0.4496, 0.0064], ["In", 0.5346, 0.2509, 0.9844], ["In", 0.7755, 0.0264, 0.992], ["In", 0.5102, 0.7592, 0.0058], ["In", 0.7926, 0.4946, 0.9914], ["O", 0.8164, 0.2933, 0.7316], ["Zr", 0.5766, 0.6634, 0.5681], ["O", 0.8407, 0.8742, 0.504], ["La", 0.9791, 0.2642, 0.8896], ["O", 0.454, 0.7844, 0.5861], ["O", 0.0793, 0.9368, 0.8044], ["Zr", 0.4518, 0.3605, 0.8608], ["Zr", 0.9341, 0.0103, 0.8235], ["O", 0.4022, 0.0718, 0.7086], ["O", 0.823, 0.35, 0.5804], ["O", 0.3932, 0.5161, 0.8905], ["O", 0.6019, 0.6523, 0.7116], ["O", 0.1856, 0.0332, 0.6787], ["O", 0.6913, 0.4504, 0.6789], ["O", 0.962, 0.853, 0.6685], ["O", 0.6421, 0.6245, 0.5056], ["O", 0.4188, 0.0293, 0.6164], ["O", 0.8933, 0.0955, 0.7658], ["O", 0.5917, 0.4827, 0.8612], ["Zr", 0.3165, 0.5943, 0.8389], ["O", 0.8869, 0.5544, 0.6476], ["O", 0.5028, 0.6518, 0.9534], ["O", 0.6423, 0.0491, 0.7753], ["O", 0.2029, 0.082, 0.5804], ["Zr", 0.5928, 0.6198, 0.7765], ["O", 0.7725, 0.0155, 0.8481], ["O", 0.1294, 0.3385, 0.9359], ["O", 0.1243, 0.3362, 0.8248], ["O", 0.9887, 0.9526, 0.8808], ["O", 0.7267, 0.5846, 0.5877], ["Zr", 0.683, 0.9078, 0.809], ["O", 0.1901, 0.3462, 0.7204], ["Zr", 0.3096, 0.7021, 0.5927], ["La", 0.785, 0.4774, 0.8504], ["O", 0.2819, 0.233, 0.6512], ["O", 0.1489, 0.3613, 0.5193], ["Zr", 0.6612, 0.3822, 0.7342], ["O", 0.1626, 0.5817, 0.8731], ["O", 0.5732, 0.8214, 0.7652], ["O", 0.8643, 0.3675, 0.4961], ["O", 0.4596, 0.6555, 0.8103], ["O", 0.1422, 0.5813, 0.4974], ["O", 0.093, 0.9406, 0.5312], ["Zr", 0.9816, 0.6805, 0.6755], ["O", 0.7218, 0.5241, 0.933], ["O", 0.0008, 0.1605, 0.8297], ["O", 0.337, 0.2476, 0.8814], ["Zr", 0.1985, 0.6868, 0.7417], ["La", 0.0803, 0.9172, 0.6057], ["O", 0.5128, 0.4719, 0.7438], ["La", 0.1034, 0.7919, 0.8591], ["O", 0.3427, 0.1877, 0.5268], ["O", 0.8553, 0.8762, 0.7845], ["O", 0.3783, 0.0477, 0.8027], ["O", 0.5362, 0.2365, 0.8274], ["Zr", 0.6031, 0.8285, 0.703], ["O", 0.6156, 0.0091, 0.527], ["La", 0.0491, 0.9586, 0.7287], ["O", 0.1444, 0.859, 0.9342], ["Zr", 0.7762, 0.4692, 0.5442], ["Zr", 0.0632, 0.6385, 0.5567], ["O", 0.6643, 0.9944, 0.6077], ["O", 0.3628, 0.2544, 0.7589], ["Zr", 0.8096, 0.9385, 0.6517], ["O", 0.788, 0.2889, 0.8706], ["O", 0.8409, 0.6583, 0.716], ["Zr", 0.7266, 0.6084, 0.657], ["O", 0.0293, 0.7196, 0.6086], ["O", 0.3289, 0.6036, 0.642], ["Zr", 0.2774, 0.4643, 0.5376], ["O", 0.1811, 0.5488, 0.5833], ["O", 0.4639, 0.8358, 0.6764], ["O", 0.658, 0.127, 0.957], ["O", 0.8769, 0.0972, 0.5298], ["O", 0.9748, 0.463, 0.8806], ["La", 0.2041, 0.4272, 0.6476], ["O", 0.1959, 0.0891, 0.97], ["Zr", 0.7666, 0.1236, 0.7255], ["La", 0.8645, 0.3438, 0.6511], ["O", 0.3221, 0.7524, 0.8719], ["O", 0.3718, 0.4349, 0.8139], ["O", 0.7288, 0.785, 0.6598], ["Zr", 0.0582, 0.0067, 0.9346], ["Zr", 0.4542, 0.5656, 0.6814], ["O", 0.6481, 0.8112, 0.5588], ["Zr", 0.2462, 0.226, 0.9351], ["O", 0.396, 0.9605, 0.5233], ["O", 0.2479, 0.8407, 0.7208], ["Zr", 0.5194, 0.9364, 0.5731], ["O", 0.9993, 0.6657, 0.9409], ["Zr", 0.5037, 0.283, 0.5285], ["O", 0.6169, 0.4106, 0.5281], ["La", 0.9945, 0.2608, 0.55], ["Zr", 0.5594, 0.5155, 0.9218], ["Zr", 0.3221, 0.9308, 0.6746], ["O", 0.9221, 0.933, 0.9703], ["O", 0.4039, 0.5939, 0.5514], ["O", 0.9632, 0.1542, 0.9493], ["O", 0.8899, 0.0478, 0.6885], ["Zr", 0.4923, 0.1438, 0.7752], ["O", 0.2, 0.5318, 0.7828], ["O", 0.9318, 0.4419, 0.7963], ["La", 0.5665, 0.136, 0.6536], ["O", 0.5401, 0.3409, 0.9232], ["La", 0.4021, 0.8518, 0.8118], ["O", 0.3978, 0.3968, 0.4975], ["O", 0.9318, 0.552, 0.5334], ["O", 0.1197, 0.5978, 0.6896], ["O", 0.0354, 0.3176, 0.6177], ["La", 0.3041, 0.7131, 0.9403], ["O", 0.1988, 0.7486, 0.5443], ["O", 0.3463, 0.6073, 0.7289], ["O", 0.5905, 0.1977, 0.4873], ["O", 0.5609, 0.9073, 0.8471], ["O", 0.6756, 0.9845, 0.695], ["O", 0.3544, 0.3114, 0.9751], ["O", 0.8836, 0.9469, 0.5961], ["Zr", 0.7728, 0.974, 0.5487], ["O", 0.2326, 0.7349, 0.8018], ["O", 0.5977, 0.2244, 0.7292], ["O", 0.9826, 0.6602, 0.821], ["O", 0.378, 0.8543, 0.9816], ["O", 0.7414, 0.1922, 0.6629], ["Zr", 0.8839, 0.7135, 0.7744], ["O", 0.9413, 0.4196, 0.969], ["O", 0.0322, 0.7488, 0.7391], ["O", 0.1426, 0.1354, 0.7536], ["La", 0.6672, 0.1546, 0.8821], ["La", 0.9961, 0.2739, 0.7677], ["O", 0.38, 0.4187, 0.6855], ["O", 0.3147, 0.3615, 0.5834], ["Zr", 0.3334, 0.1871, 0.5949], ["Zr", 0.0679, 0.4954, 0.8254], ["O", 0.2039, 0.5543, 0.9636], ["Zr", 0.3259, 0.4277, 0.7499], ["O", 0.7273, 0.6981, 0.8044], ["O", 0.2534, 0.8421, 0.6262], ["Zr", 0.2602, 0.1787, 0.7111], ["O", 0.5044, 0.2228, 0.5873], ["O", 0.7011, 0.4831, 0.7815], ["O", 0.5604, 0.6124, 0.6318], ["Zr", 0.0612, 0.5179, 0.9326], ["La", 0.2134, 0.1525, 0.826], ["O", 0.1457, 0.1261, 0.894], ["Zr", 0.2342, 0.0324, 0.5229], ["O", 0.1266, 0.1331, 0.4919]]}, "structure_after_r2scan": {"lattice_angstrom": [[12.012, 0.0, 0.0], [0.0, 12.012, 0.0], [0.0, 0.0, 31.974]], "sites_fractional": [["In", 0.9779, 0.9735, 0.4751], ["In", 0.2222, 0.2587, 0.4698], ["In", 0.9836, 0.4893, 0.4694], ["In", 0.2195, 0.7209, 0.4754], ["In", 0.4945, 0.0257, 0.4712], ["In", 0.7447, 0.246, 0.4733], ["In", 0.5231, 0.4969, 0.471], ["In", 0.7058, 0.7692, 0.4858], ["P", 0.1119, 0.3798, 0.4187], ["As", 0.3611, 0.1358, 0.4218], ["P", 0.1184, 0.8634, 0.4274], ["As", 0.3771, 0.6245, 0.4292], ["P", 0.6341, 0.3754, 0.4205], ["As", 0.8713, 0.1167, 0.4255], ["P", 0.6086, 0.881, 0.4267], ["As", 0.8582, 0.6409, 0.4309], ["In", 0.9983, 0.2426, 0.3758], ["In", 0.2409, 0.9953, 0.3778], ["In", 0.996, 0.7419, 0.3779], ["In", 0.2473, 0.5022, 0.3769], ["In", 0.5051, 0.2513, 0.3764], ["In", 0.7409, 0.9953, 0.3776], ["In", 0.5005, 0.7494, 0.3775], ["In", 0.7518, 0.5085, 0.3771], ["P", 0.125, 0.125, 0.3287], ["As", 0.375, 0.375, 0.3287], ["P", 0.125, 0.625, 0.3287], ["As", 0.375, 0.875, 0.3287], ["P", 0.625, 0.125, 0.3287], ["As", 0.875, 0.375, 0.3287], ["P", 0.625, 0.625, 0.3287], ["As", 0.875, 0.875, 0.3287], ["In", 0.004, 0.0, 0.2818], ["In", 0.246, 0.25, 0.2818], ["In", 0.004, 0.5, 0.2818], ["In", 0.246, 0.75, 0.2818], ["In", 0.504, 0.0, 0.2818], ["In", 0.746, 0.25, 0.2818], ["In", 0.504, 0.5, 0.2818], ["In", 0.746, 0.75, 0.2818], ["P", 0.125, 0.375, 0.2348], ["As", 0.375, 0.125, 0.2348], ["P", 0.125, 0.875, 0.2348], ["As", 0.375, 0.625, 0.2348], ["P", 0.625, 0.375, 0.2348], ["As", 0.875, 0.125, 0.2348], ["P", 0.625, 0.875, 0.2348], ["As", 0.875, 0.625, 0.2348], ["In", 0.004, 0.25, 0.1878], ["In", 0.246, 0.0, 0.1878], ["In", 0.004, 0.75, 0.1878], ["In", 0.246, 0.5, 0.1878], ["In", 0.504, 0.25, 0.1878], ["In", 0.746, 0.0, 0.1878], ["In", 0.504, 0.75, 0.1878], ["In", 0.746, 0.5, 0.1878], ["P", 0.125, 0.125, 0.1409], ["As", 0.375, 0.375, 0.1409], ["P", 0.125, 0.625, 0.1409], ["As", 0.375, 0.875, 0.1409], ["P", 0.625, 0.125, 0.1409], ["As", 0.875, 0.375, 0.1409], ["P", 0.625, 0.625, 0.1409], ["As", 0.875, 0.875, 0.1409], ["In", 0.0046, 0.0001, 0.0929], ["In", 0.2561, 0.2386, 0.0932], ["In", 0.002, 0.5048, 0.0919], ["In", 0.2459, 0.7444, 0.0937], ["In", 0.5133, 0.9963, 0.092], ["In", 0.7401, 0.2551, 0.0927], ["In", 0.512, 0.4946, 0.0922], ["In", 0.7494, 0.7489, 0.0914], ["P", 0.1238, 0.3628, 0.0504], ["As", 0.4014, 0.1306, 0.0434], ["P", 0.1218, 0.8675, 0.0468], ["As", 0.3773, 0.6158, 0.047], ["P", 0.6347, 0.3803, 0.0369], ["As", 0.8785, 0.1392, 0.0481], ["P", 0.6442, 0.8847, 0.0408], ["As", 0.8852, 0.6406, 0.0403], ["In", 0.9913, 0.2736, 0.9965], ["In", 0.2724, 0.9798, 0.0103], ["In", 0.995, 0.7843, 0.9851], ["In", 0.2683, 0.4552, 0.0057], ["In", 0.5216, 0.2541, 0.9839], ["In", 0.7684, 0.0313, 0.9911], ["In", 0.5009, 0.7636, 0.0055], ["In", 0.781, 0.4984, 0.9913], ["O", 0.7932, 0.292, 0.7305], ["Zr", 0.5484, 0.6532, 0.5668], ["O", 0.8234, 0.8995, 0.5057], ["La", 0.9644, 0.2625, 0.8885], ["O", 0.4375, 0.78, 0.5875], ["O", 0.0522, 0.9254, 0.8036], ["Zr", 0.4345, 0.3639, 0.8611], ["Zr", 0.9144, 0.007, 0.8234], ["O", 0.3779, 0.0702, 0.7065], ["O", 0.8068, 0.3642, 0.5804], ["O", 0.376, 0.5216, 0.8902], ["O", 0.5781, 0.6546, 0.7099], ["O", 0.159, 0.03, 0.6774], ["O", 0.6707, 0.4527, 0.6795], ["O", 0.9341, 0.8551, 0.6644], ["O", 0.632, 0.6068, 0.5064], ["O", 0.3972, 0.0279, 0.6129], ["O", 0.8663, 0.0981, 0.7681], ["O", 0.5739, 0.4824, 0.8612], ["Zr", 0.2957, 0.5939, 0.8381], ["O", 0.8634, 0.5583, 0.6467], ["O", 0.4917, 0.6558, 0.9527], ["O", 0.6216, 0.0477, 0.7754], ["O", 0.1783, 0.0846, 0.5794], ["Zr", 0.5699, 0.6237, 0.7751], ["O", 0.7531, 0.0049, 0.8485], ["O", 0.1131, 0.337, 0.9381], ["O", 0.105, 0.3354, 0.8246], ["O", 0.9752, 0.9542, 0.8812], ["O", 0.7046, 0.5889, 0.5871], ["Zr", 0.6617, 0.8997, 0.8086], ["O", 0.1687, 0.3435, 0.7207], ["Zr", 0.2891, 0.7028, 0.5934], ["La", 0.767, 0.4736, 0.8504], ["O", 0.258, 0.23, 0.6509], ["O", 0.1302, 0.3542, 0.5189], ["Zr", 0.6414, 0.3851, 0.7348], ["O", 0.1424, 0.5776, 0.872], ["O", 0.547, 0.822, 0.7637], ["O", 0.8562, 0.3763, 0.4972], ["O", 0.4388, 0.6559, 0.8105], ["O", 0.1329, 0.5755, 0.4972], ["O", 0.0673, 0.9415, 0.5308], ["Zr", 0.9591, 0.6816, 0.673], ["O", 0.707, 0.5236, 0.9327], ["O", 0.9867, 0.1554, 0.8294], ["O", 0.3219, 0.2503, 0.882], ["Zr", 0.1751, 0.6847, 0.7408], ["La", 0.0569, 0.9252, 0.606], ["O", 0.4929, 0.4748, 0.7442], ["La", 0.08, 0.7859, 0.8593], ["O", 0.3255, 0.1812, 0.5266], ["O", 0.8339, 0.8775, 0.7817], ["O", 0.3596, 0.0481, 0.803], ["O", 0.5174, 0.2374, 0.8277], ["Zr", 0.5797, 0.8303, 0.7015], ["O", 0.5921, 0.0105, 0.526], ["La", 0.024, 0.9564, 0.7281], ["O", 0.1234, 0.8554, 0.9385], ["Zr", 0.7587, 0.4804, 0.5418], ["Zr", 0.0483, 0.6453, 0.5546], ["O", 0.6418, 0.9881, 0.6046], ["O", 0.3407, 0.2518, 0.7591], ["Zr", 0.7856, 0.9456, 0.6498], ["O", 0.7716, 0.2842, 0.8693], ["O", 0.8155, 0.6636, 0.7141], ["Zr", 0.7029, 0.6122, 0.6558], ["O", 0.0158, 0.7222, 0.6074], ["O", 0.3069, 0.6031, 0.6422], ["Zr", 0.2554, 0.4619, 0.5366], ["O", 0.1623, 0.5509, 0.5822], ["O", 0.4403, 0.8369, 0.675], ["O", 0.6471, 0.129, 0.9559], ["O", 0.809, 0.1495, 0.5282], ["O", 0.9565, 0.46, 0.8802], ["La", 0.1811, 0.4265, 0.6473], ["O", 0.1843, 0.0878, 0.9699], ["Zr", 0.7407, 0.1223, 0.7265], ["La", 0.8368, 0.3454, 0.6507], ["O", 0.2947, 0.7556, 0.8714], ["O", 0.3506, 0.4347, 0.8141], ["O", 0.7029, 0.7889, 0.6567], ["Zr", 0.0441, 0.01, 0.9349], ["Zr", 0.4323, 0.5633, 0.6812], ["O", 0.6145, 0.8001, 0.5458], ["Zr", 0.2331, 0.2269, 0.9357], ["O", 0.3747, 0.9524, 0.5205], ["O", 0.2263, 0.8382, 0.7203], ["Zr", 0.4965, 0.9323, 0.5703], ["O", 0.9811, 0.666, 0.9369], ["Zr", 0.4867, 0.2777, 0.5282], ["O", 0.6047, 0.3999, 0.5278], ["La", 0.9708, 0.2717, 0.5522], ["Zr", 0.5451, 0.518, 0.9219], ["Zr", 0.2979, 0.9298, 0.6742], ["O", 0.9108, 0.9352, 0.9704], ["O", 0.3849, 0.5909, 0.5514], ["O", 0.9487, 0.1547, 0.9494], ["O", 0.8638, 0.0442, 0.6914], ["Zr", 0.4743, 0.1451, 0.7759], ["O", 0.1771, 0.5296, 0.7818], ["O", 0.9103, 0.4348, 0.7965], ["La", 0.5415, 0.1341, 0.6528], ["O", 0.5224, 0.3448, 0.924], ["La", 0.3785, 0.8521, 0.8112], ["O", 0.381, 0.3936, 0.4981], ["O", 0.914, 0.5651, 0.5327], ["O", 0.0951, 0.5959, 0.6888], ["O", 0.0126, 0.3225, 0.6202], ["La", 0.2945, 0.7152, 0.9399], ["O", 0.1878, 0.7505, 0.5418], ["O", 0.3223, 0.6047, 0.7284], ["O", 0.5702, 0.195, 0.4858], ["O", 0.5392, 0.9017, 0.8464], ["O", 0.6507, 0.9858, 0.6936], ["O", 0.3389, 0.3133, 0.9756], ["O", 0.8659, 0.9876, 0.5962], ["Zr", 0.7523, 0.0055, 0.5478], ["O", 0.2109, 0.731, 0.8011], ["O", 0.5759, 0.2258, 0.7295], ["O", 0.9588, 0.6565, 0.8191], ["O", 0.3685, 0.8577, 0.981], ["O", 0.7186, 0.1866, 0.6613], ["Zr", 0.8614, 0.7152, 0.7723], ["O", 0.9285, 0.4235, 0.9689], ["O", 0.0085, 0.7492, 0.7364], ["O", 0.1215, 0.1306, 0.7533], ["La", 0.6504, 0.1488, 0.8812], ["La", 0.9735, 0.2688, 0.7671], ["O", 0.3595, 0.4158, 0.686], ["O", 0.2879, 0.3593, 0.5834], ["Zr", 0.3103, 0.1873, 0.5943], ["Zr", 0.0466, 0.4932, 0.8243], ["O", 0.1872, 0.5592, 0.9633], ["Zr", 0.3035, 0.4256, 0.7498], ["O", 0.7035, 0.7087, 0.803], ["O", 0.2317, 0.8426, 0.6248], ["Zr", 0.2376, 0.1769, 0.7107], ["O", 0.4822, 0.2248, 0.5881], ["O", 0.6833, 0.4913, 0.7807], ["O", 0.5372, 0.6055, 0.6309], ["Zr", 0.0453, 0.5188, 0.9317], ["La", 0.1972, 0.1563, 0.8256], ["O", 0.1313, 0.1284, 0.8943], ["Zr", 0.216, 0.0276, 0.5227], ["O", 0.1236, 0.1174, 0.4842]]}, "definitions": "The barrier for holes is the channel's valence edge less the insulator's, and that for electrons is the insulator's conduction edge less the channel's. By our own rule, the glass's valence edge passes over one filled level for every 20 anions, which in oxides usually puts it 0.2 to 0.7 eV under the highest, and with nitrogen can put it further. Its conduction edge passes over up to as many empty levels that are spread over fewer than ten atoms.", "run_times": ["r²SCAN and HSE06 on the channel's crystal in our DFT code (8 atoms): 118 s on 16 vCPUs (AMD EPYC).", "melt, quench and vibrations of the glass with PET-MAD, 6 runs (97 atoms): 1,274 to 2,112 s each on 4 vCPUs (AMD EPYC, Intel Xeon).", "r²SCAN relaxation of the glass in our DFT code, 6 runs (97 atoms): 145 to 419 s each on 16 vCPUs (AMD EPYC).", "levels of the glass in our DFT code, once with HSE06 and twice with dielectric-dependent PBE0, 6 runs (97 atoms): 240 to 477 s each on 16 vCPUs (AMD EPYC, Intel Xeon).", "melt and quench of the insulator on the channel with PET-MAD, 10 runs (234 atoms): 1,081 to 1,976 s each on 16 vCPUs (AMD EPYC).", "r²SCAN relaxation of the stack in our DFT code, 10 runs (234 atoms): 307 to 572 s each on 16 vCPUs (AMD EPYC, Intel Xeon)."]}